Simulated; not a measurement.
{"formula": "ZnSn2O2(PO4)2", "space_group": "Fdd2", "property": "relaxed structure and formation energy", "method": {"name": "r²SCAN", "program": "dft", "known_error": "On oxides and halides in our tests, it missed measured formation enthalpies by 0.07 eV per atom and volumes by 1% on average. Its competing phases and elements may have used any of our builds. Put on one zero, their energies agreed within 0.13 meV per atom in nine of ten, but about one magnetic run in fifty ended in another state."}, "notes": ["A learned potential took the relaxation's first steps, and DFT finished it. No distortion of lower symmetry was looked for, except any that an order of spins or orbitals brings, so the crystal may be unstable against one.", "The values with spin–orbit coupling rest on a further run, with no atom moved. All the others leave it out.", "The hull is built from a list of measured and predicted phases of these elements, in the same method. Most of those were relaxed by a learned potential and then loosely by DFT, which in a few left the potential's cell as it was.", "A label such as O1 counts that element's sites, in the structure's order.", "Our list of phases has no other structure of this formula, so none was compared.", "The relaxed crystal is itself among the listed phases, one from the Materials Project.", "The gap in r²SCAN is typically 20 to 30% too narrow, by our tests."], "values": {"formation_energy_eV_per_atom": -2.038, "energy_above_hull_meV_per_atom": 71, "cohesive_energy_eV_per_atom": 4.92, "band_gap_eV": 3.52, "gap_is_direct": false, "least_direct_gap_eV": 3.56, "density_g_per_cm3": 4.66, "volume_Å3_per_atom": 12.48, "magnetic_order": "none", "formation_energy_with_spin_orbit_eV_per_atom": -2.035, "band_gap_with_spin_orbit_eV": 3.53, "least_direct_gap_with_spin_orbit_eV": 3.56, "dimensions_of_bonding": 3, "is_polar": true, "nearest_neighbours_Å": {"P–O": 1.53, "Zn–O": 1.91, "Sn–O": 1.95}, "neighbours": {"Zn": "4 O (2 at 1.91 and 2 at 1.99 Å) [ZnO₄, with angles of 85, 87, 111 and 156°]", "Sn": "6 O at 1.95 to 2.32 Å [SnO₆ octahedron, uneven bonds, angles 77 to 101°]", "P": "4 O (2 at 1.53, 1 at 1.54 and 1 at 1.57 Å)", "O1, O3 and O5": "1 P at 1.53 to 1.54 Å and 1 Sn at 2.04 to 2.12 Å (P–O–Sn 127 to 144°)", "O2": "2 Sn at 1.95 and 1.98 Å and 1 Zn at 1.99 Å", "O4": "1 P at 1.57 Å, 1 Zn at 1.91 Å (P–O–Zn 125°) and 1 Sn at 2.32 Å"}, "shortest_distances_of_other_pairs_Å": {"Zn–Sn": 3.01, "Sn–Sn": 3.57}, "lowest_mixture_of_other_formulas": [{"formula": "SnP2O7", "space_group": "P-1", "share_of_atoms": 0.444, "formation_energy_eV_per_atom": -2.238, "structure_is_from": "the Materials Project"}, {"formula": "Zn3(PO4)2", "space_group": "C2/c", "share_of_atoms": 0.289, "formation_energy_eV_per_atom": -2.133, "structure_is_from": "the Materials Project"}, {"formula": "SnO2", "space_group": "P4_2/mnm", "share_of_atoms": 0.267, "formation_energy_eV_per_atom": -1.869, "structure_is_from": "the Materials Project"}], "energy_above_that_mixture_meV_per_atom": 71}, "structure": {"cell": {"a": 12.172, "b": 17.035, "c": 7.22}, "sites": [["Zn", "8a", 0, 0, 0], ["Sn", "16b", 0.1098, 0.1112, 0.3555], ["P", "16b", 0.0029, 0.2901, 0.2173], ["O", "16b", 0.0024, 0.1561, 0.5476], ["O", "16b", 0.0143, 0.4218, 0.7034], ["O", "16b", 0.0259, 0.3399, 0.3888], ["O", "16b", 0.0989, 0.229, 0.1954], ["O", "16b", 0.1034, 0.2585, 0.7362]], "relaxed_in": "r²SCAN", "before_relaxation": {"source": "a calculated one from the Alexandria database", "space_group": "Fdd2", "cell": {"a": 12.315, "b": 17.322, "c": 7.301}, "sites": [["Zn", "8a", 0, 0, 0], ["Sn", "16b", 0.1106, 0.1106, 0.3569], ["P", "16b", 0.0032, 0.2903, 0.2171], ["O", "16b", 0.0023, 0.1559, 0.5486], ["O", "16b", 0.0142, 0.4219, 0.7044], ["O", "16b", 0.0253, 0.3398, 0.3881], ["O", "16b", 0.099, 0.2297, 0.1941], ["O", "16b", 0.1027, 0.2582, 0.7366]]}}, "notes_on_the_results": {"notes": ["Through its 4 O, Zn shares edges with 2 Sn, and corners with 2 Sn and 2 P. Through its 6 O, Sn shares an edge with 1 Zn, and corners with 1 Zn, 2 Sn (Sn–O–Sn 131°) and 4 P. Through its 4 O, P shares corners with 1 Zn and 4 Sn.", "The formation energy is relative to hcp Zn, grey Sn, black P (measured enthalpies usually start from red P or else from white P, which lies higher) and O₂ molecules.", "No moments survive from a start with parallel spins.", "The band gap is indirect, from a point near k = (0.44, 0, 0) to Γ. At their nearest, the two edges' k-points lie 0.23 Å⁻¹ apart. The least direct gap lies at Γ. Here k is in the reciprocal axes of the conventional cell."]}, "run_times": {"relaxation_and_ground_state": ["The learned potential PET-MAD, first guess at the structure, which DFT may not use (30 atoms): 15 s on 4 vCPUs (AMD EPYC).", "r²SCAN single point, 2 runs (30 atoms): 18 s (3×3×3 k-mesh) and 43 s (32 k-points, spin-polarised) on 4 vCPUs (AMD EPYC).", "r²SCAN single point (30 atoms, 108 k-points): 15 s on 16 vCPUs (AMD EPYC).", "r²SCAN relaxation (30 atoms, 32 k-points, 5 steps): 9 s on 16 vCPUs (AMD EPYC).", "r²SCAN single point with band energies (30 atoms, 32 k-points, bands at 43 k-points): 27 s on 16 vCPUs (AMD EPYC).", "r²SCAN single point with band energies (30 atoms, 32 k-points, bands at 12 k-points): 32 s on 4 vCPUs (AMD EPYC).", "r²SCAN+SOC single point with band energies (30 atoms, 3×3×3 k-mesh, bands at 10 k-points): 29 s on 16 vCPUs (AMD EPYC).", "Together these used 29 vCPU-minutes."]}}